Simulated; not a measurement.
{"formula": "SrCa4Zn5", "space_group": "P4/mmm", "property": "optical response and colour of a metal", "method": {"name": "r²SCAN", "program": "dft", "known_error": "In our tests on 21 metals, its reflectance near 633 nm missed the measured one by 4 percentage points in the median, but by 19 to 28 in copper, TiN and AuAl₂, and in an earlier test by 38 in VN."}, "notes": ["The spectrum is that of independent particles, without local fields or spin–orbit coupling. The free electrons' damping isn't calculated, but taken as 0.1 eV. The transitions between bands are smeared by 0.1 eV, and their lifetimes, which would smooth peaks and dips, are left out.", "A reflectance is a flat surface's at normal incidence, and the colour is that of its mirror reflection in daylight. They and ε are means over polarisations. The film is free-standing and has that mean ε, and the sunlight is AM1.5G. The sphere is far smaller than the wavelength, and a value for a range is a mean over photon energy. The dip is the lowest clear local minimum from 390 to 750 nm, and its place is only rough.", "The lowest plasmon is taken as the first energy at which ε₁ rises through zero with an ε₂ under 2, or under 5 if that zero is sharp. The strongest peak of energy loss can lie far higher. Over 8 eV ε₁ often grazes zero, so the plasmon can be many eV wide, and another zero could have counted. Its energy hasn't been tested against measurement."], "values": {"unscreened_plasma_energy_of_free_electrons_eV": 5.53, "least_unscreened_plasma_energy_over_polarisations_eV": 4.92, "polarisation_of_plasmon_and_onset": "across c", "lowest_plasmon_eV": 9.56, "interband_onset_eV": null, "reflectance_percent": {"450 nm": 57, "550 nm": 58, "633 nm": 48, "650 nm": 48}, "permittivity_at_633_nm": {"ε1": -2.6, "ε2": 9.8}, "dip_in_reflectance": {"wavelength_nm": 650, "reflectance_percent": 48}, "interband_ε2": {"0.5 eV": 62, "0.75 eV": 20, "1 eV": 9.3, "1.25 eV": 6.1, "1.5 eV": 5.0, "2 eV": 10, "3 eV": 5.3, "5 eV": 4.2}, "plasmonic_quality_−ε1/ε2_at_633_nm": 0.27, "colour_CIELAB": {"L*": 80, "a*": -6, "b*": -1, "C*": 6}, "sunlight_absorbed_by_an_opaque_piece_percent": 30, "daylight_through_a_10_nm_film_percent": 37, "width_of_hyperbolic_range_eV": 0.0, "absorption_of_a_small_sphere_in_water_um2_per_um3": {"400 to 700 nm": 33, "700 to 1350 nm": 7.4}, "mean_interband_ε2_from_800_to_2500_nm": 16}, "structure": {"cell": {"a": 3.712, "c": 18.372}, "sites": [["Sr", "1a", 0, 0, 0], ["Ca", "2g", 0, 0, 0.2068], ["Ca", "2g", 0, 0, 0.4019], ["Zn", "1d", 0.5, 0.5, 0.5], ["Zn", "2h", 0.5, 0.5, 0.1129], ["Zn", "2h", 0.5, 0.5, 0.3039]], "relaxed_in": "r²SCAN", "starting_structure": "a calculated one from the Alexandria database"}, "ground_state": {"method": "r²SCAN", "program": "dft", "energy_above_hull_meV_per_atom": 35, "magnetic_order": "none"}, "notes_on_the_results": {"notes": ["The free electrons' plasma energy is 5.53 eV (5.8 across c and 4.9 along c). The plasmon is given for light polarised across c, where the crystal conducts best. With the transitions between bands, the lowest plasmon lies at 9.56 eV, where that polarisation's ε₁ rises through zero and ε₂, with the free electrons' part, is 0.66. By axis, the lowest plasmons are: none under 8 eV across c and 7.03 eV along c.", "Up to 8 eV, the mean ε₂ of the transitions between bands has local peaks of 12 at 2.2 eV and 2.7 at 7.4 eV. For light polarised across c, the ε₂ of the transitions between bands is already over 1 at 0.3 eV, the lowest energy that is looked at, so no onset is given. A clear window, in which it stays under 1 just above the plasmon, is looked for only where the plasmon lies under 5 eV.", "At 633 nm, depending on the polarisation, it reflects 48% across c and 50% along c, a contrast of 2 points.", "Between 0.5 and 5 eV, a small sphere of it in water absorbs with its most prominent peak at 1.78 eV, where its cross-section for each volume is 28 μm² per μm³ and ε is −4.9 + 6.5i. By 5 eV that cross-section has risen further, to 123. The sphere's plasmon needs ε₁ near −3.5 and a small ε₂.", "From 7.04 eV to 7.27 eV, ε₁ is negative for one polarisation and positive for another. But to count as hyperbolic it has to be larger in size than ε₂ in both, and no such range is 0.05 eV wide. Within that stretch it comes nearest at 7.12 eV, where ε is −0.22 + 2.1i across c and 0.17 + 1.9i along c."]}, "run_times": {"this_property": ["r²SCAN single point with independent-particle optics (10 atoms, 288 k-points, 157 bands, k·p interpolation between the k-points): 2.3 min on 4 vCPUs (AMD EPYC)."]}}